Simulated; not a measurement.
{"formula": "RbEuZnSe3", "space_group": "Cmcm", "property": "relaxed structure and formation energy", "method": {"name": "r²SCAN+rVV10", "program": "dft"}, "notes": ["A learned potential took the relaxation's first steps, and DFT finished it. No distortion of lower symmetry was looked for, except any that an order of spins or orbitals brings, so the crystal may be unstable against one.", "The hull is built from a list of measured and predicted phases of these elements, in the same method. Most of those were relaxed by a learned potential and then loosely by DFT, which in a few left the potential's cell as it was.", "The states at the Fermi level are averaged over about 0.1 eV.", "A label such as Se1 counts that element's sites, in the structure's order.", "Our list of phases has no other structure of this formula, so none was compared.", "r²SCAN puts Eu's filled 4f levels too high, which narrows the gap of a compound of divalent Eu or closes it, and its volume can be 5% too small."], "caution": "Some of these results are doubtful; see the notes after them.", "values": {"formation_energy_eV_per_atom": -1.46, "energy_above_hull_meV_per_atom": 26, "cohesive_energy_eV_per_atom": 3.63, "band_gap_eV": 0.0, "states_at_fermi_level_per_eV_per_atom": 0.44, "unenhanced_sommerfeld_coefficient_mJ_per_K2_per_mol_of_atoms": 1.04, "density_g_per_cm3": 5.14, "volume_Å3_per_atom": 29.05, "magnetic_order": "antiferromagnetic", "kind_of_order_is_decided_in_this_method": false, "net_moment_μB_per_formula_unit": 0.0, "dimensions_of_bonding": 3, "is_polar": false, "nearest_neighbours_Å": {"Zn–Se": 2.43, "Eu–Se": 2.92, "Rb–Se": 3.43}, "neighbours": {"Rb": "8 Se (2 at 3.43, 4 at 3.52 and 2 at 3.93 Å) and 2 Zn at 3.86 Å [1 more Se at 4.70 Å]", "Eu": "6 Se (4 at 2.92 and 2 at 2.94 Å) [EuSe₆ octahedron, angles 87 to 93°]", "Zn": "4 Se (2 at 2.43 and 2 at 2.55 Å) [ZnSe₄ tetrahedron, angles 108 to 116°]", "Se1": "2 Zn at 2.55 Å (110° apart), 2 Eu at 2.94 Å and 2 Rb at 3.43 Å", "Se2": "1 Zn at 2.43 Å, 2 Eu at 2.92 Å and 3 Rb (2 at 3.52 and 1 at 3.93 Å)"}, "shortest_distances_of_other_pairs_Å": {"Eu–Zn": 3.55}, "lowest_mixture_of_other_formulas": [{"formula": "Rb2Zn3Se4", "space_group": "Ibam", "share_of_atoms": 0.5, "formation_energy_eV_per_atom": -1.075, "structure_is_by_analogy": true}, {"formula": "RbEu3Se4", "space_group": "P6_3/mmc", "share_of_atoms": 0.318, "formation_energy_eV_per_atom": -2.127, "structure_is_by_analogy": true}, {"formula": "EuSe2", "space_group": "P2_1", "share_of_atoms": 0.143, "formation_energy_eV_per_atom": -1.651, "structure_is_by_analogy": true}, {"formula": "Rb2Se3", "space_group": "Cmc2_1", "share_of_atoms": 0.04, "formation_energy_eV_per_atom": -0.967, "structure_is_from": "the Materials Project"}], "energy_above_that_mixture_meV_per_atom": 26}, "structure": {"cell": {"a": 4.191, "b": 14.824, "c": 11.22}, "sites": [["Rb", "4c", 0, 0.2587, 0.25], ["Eu", "4a", 0, 0, 0], ["Zn", "4c", 0, 0.5403, 0.25], ["Se", "4c", 0, 0.9417, 0.25], ["Se", "8f", 0, 0.3725, 0.5666]], "relaxed_in": "r²SCAN+rVV10", "before_relaxation": {"source": "a calculated one, made by putting other elements into a structure from the Materials Project or the Crystallography Open Database and relaxing it with the learned potential PET-OMat", "space_group": "Cmcm", "cell": {"a": 4.234, "b": 15.452, "c": 11.38}, "sites": [["Rb", "4c", 0, 0.2575, 0.25], ["Eu", "4a", 0, 0, 0], ["Zn", "4c", 0, 0.5363, 0.25], ["Se", "4c", 0, 0.9407, 0.25], ["Se", "8f", 0, 0.377, 0.5689]]}}, "notes_on_the_results": {"notes": ["Through its 6 Se, Eu shares edges with 2 Eu and 4 Zn, and corners with 2 Eu (Eu–Se–Eu 146°). Through its 4 Se, Zn shares edges with 4 Eu, and corners with 2 Zn (Zn–Se–Zn 110°). That count leaves out Rb.", "The formation energy is relative to bcc Rb, distorted bcc Eu (antiferromagnetic in r²SCAN+rVV10), hcp Zn and trigonal Se.", "The magnetic order is undecided, since the lowest states are too close to rank with confidence.", "r²SCAN+rVV10 can choose the wrong magnetic order in a metal."], "on_the_method": {"known_error": "On compounds with a large volume per atom in our tests, it missed measured formation enthalpies by 0.06 eV per atom and volumes by 1.7% on average. Its competing phases and elements may have used any of our builds. Put on one zero, their energies agreed within 0.13 meV per atom in nine of ten, but about one magnetic run in fifty ended in another state."}}, "run_times": {"relaxation_and_ground_state": ["r²SCAN+rVV10 single point (12 atoms, 24 k-points, spin-polarised): 29 s on 4 vCPUs (Intel Xeon).", "r²SCAN+rVV10 single point, 15 runs (spin-polarised): from 8 s (12 atoms, 144 k-points, light settings) to 87 s (48 atoms, 48 k-points, light settings) on 16 vCPUs, summing to 6.9 min.", "r²SCAN+rVV10 relaxation (12 atoms, 120 k-points, spin-polarised, 6 steps): 28 s on 16 vCPUs (Intel Xeon).", "r²SCAN+rVV10 single point with band energies (24 atoms, 144 k-points, bands at 85 k-points, spin-polarised): 2.6 min on 16 vCPUs (Intel Xeon).", "Together these used 2.7 vCPU-hours."]}}